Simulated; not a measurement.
{"title": "On fluorinated bixbyite Y₂O₃(111), with 3.1 F per nm², one Y atom takes 3 hfac in exchange for the surface's halide", "sort": "ligand exchange", "process": "A model of a step in thermal atomic layer etching. Materials and reagents are varied systematically, so this pair needn't be a known or workable etch.", "surface": "fluorinated bixbyite Y₂O₃(111), with 3.1 F per nm². The reacting atom is one of the top Y atoms, chosen for its bonds to F. It starts with 3 O and 3 F as neighbours, of which no F is terminal.", "notation": "Each energy is that of its equation's right side less the left, so it's negative where energy is released. What isn't in square brackets is a gas. hfac is hexafluoroacetylacetonate.", "series": [{"series": "On fluorides and fluorinated surfaces, a metal atom takes 3 hfac in exchange for the surface's halide", "what_changes": "the surface", "here": "fluorinated bixbyite Y₂O₃(111), with 3.1 F per nm²"}, {"series": "On fluorinated bixbyite Y₂O₃(111), with 3.1 F per nm², one Y atom takes 3 of an anionic ligand in exchange for the surface's halide", "what_changes": "the ligand", "here": "hfac"}, {"series": "On fluorinated bixbyite Y₂O₃(111), with 3.1 F per nm², one Y atom takes one hfac after another", "what_changes": "their number", "here": 3}, {"series": "On fluorides and fluorinated surfaces, a metal atom takes as many hfac as its valence", "what_changes": "the surface", "here": "fluorinated bixbyite Y₂O₃(111), with 3.1 F per nm²"}], "method": {"slab": "The slab was cut from the bulk crystal, with 3 trilayers, of which the lowest is held. Some of the top layer's O were each exchanged for two F, at places that were sought with the learned potential PET-MAD and ranked in r²SCAN+rVV10. Its back has the same ending, which is held too. For this record DFT relaxed all but the 43 held atoms of the slab's 126 (Y₄₈O₆₆F₁₂), in a periodic cell of 14.97 by 14.97 Å at 120° (1.94 nm²) that is 27.5 Å high.", "dft": "Plane-wave PAW DFT in our DFT code, with a cutoff of 570 eV (around which the plane waves fade out), the Γ point alone, Gaussian smearing of 0.02 eV and a dipole correction. Each gas is one molecule in a box, at the same cutoff. Structures were converged on r²SCAN+rVV10's own forces, to 0.03 eV/Å unless a doubt says otherwise, by our optimiser, in which a learned potential only chooses the next point. Each energy is then a single point with a search for lower electronic states, magnetic ones included. The values in HSE06-D3(BJ), rev-vdW-DF2, RPBE and ωB97M-V are such single points on r²SCAN+rVV10's structures, and not those methods' own minima or saddles. RPBE has no dispersion term, so can put a state that dispersion binds, as it does a large adsorbed molecule, far too high.", "search": "Each changed surface was searched with the potential PET-MAD-S 1.6, learned from r²SCAN without spin, with D3(BJ) added, in 432 to 528 relaxations from random starts, short hot dynamics, ligands placed anew and hops of anions. Only forms in which every ligand is whole and bonded to the reacting atom, and no other metal atom has moved by over 1.6 Å, were counted. Those counts include a deeper search, from new starts and with more moves of anions, for the surface with 2 hfac on its Y atom and 2 F fewer, the surface with 3 hfac on its Y atom and 3 F fewer and the surface without its Y atom and 3 F. The vacancy was also searched without the limit on moves, which found nothing over 0.1 eV below the given form. More starts were then made from these states' forms and their relatives' (with other ligands, or more or fewer, on this slab or a like one), and most were first relaxed and ranked with a second learned potential. Such a start led DFT to the given form of [the surface without its Y atom and 3 F]. This record's counts and times leave out that ranking, and the starts that weren't kept. Molecules' shapes and spins were searched with the learned potential OrbMol-v2. DFT relaxed the lowest one or few of each, and its own lowest is given. A lower form may exist."}, "known_errors": ["This sort missed our check against the temperatures at which chlorosilanes and TiCl₄ begin to etch fluoride powders, which tests only an order. Over 17 cases, the energy of an atom's whole removal from one flat face in r²SCAN+rVV10 put 28 of 38 like pairs (74%) in the measured order, where the mark was 75% and chance gives 50%. Those cases rest on seven slabs, and no other ligand or sort of surface was tested.", "A search with twice the effort and another seed led DFT to a form of one of the changed surfaces over 0.1 eV lower in 11 of 46 repeated cases (by up to 1.33 eV). Those repeats were made without any deeper search. On halides, slabs with 1.5 to 2.1 times the atoms changed 12 cases' energies by 0.076 eV on average (2.1% of their mean size), and by at most 0.22. VASP, on the same structures and where it found the same total moments, changed 26 cases' energies by 0.035 eV on average (1.3% of their mean size), and by at most 0.18. A finer k-mesh changed 24 cases' energies by 0.007 eV on average (0.2% of their mean size), and by at most 0.08.", "With two or more ligands on the atom, one search alone can miss a far lower form. ", "Molecules and crystals passed our check of the changes between like cases, against measured or tabulated enthalpies, which include the vibrations that these energies lack. r²SCAN+rVV10's mean errors, with their shares of the enthalpies' mean size, were 0.17 eV (5%) for 19 sublimations of halides, 0.10 eV (9%) for 13 gaseous dimers and adducts, 0.31 eV (33%) for 9 gas reactions that each exchange two to four F for Cl (half of it from InF₃ alone) and 0.33 eV (35%) for 4 reactions that form gaseous acetylacetonates. In the first two groups its values mostly lie above the enthalpies. On r²SCAN+rVV10's structures the four shares were 4, 8, 50 and 52% in HSE06-D3(BJ); 11, 10, 39 and 46% in rev-vdW-DF2; 43, 42, 41 and 53% in RPBE; 4, 5, 35 and 24% in ωB97M-V.", "Energies are electronic ones, extrapolated to no smearing, with no zero-point, thermal or entropy terms and no spin–orbit coupling. They hold for this slab and coverage, and the slab's size wasn't varied for this case.", "These are differences between minima. No barrier was calculated, nor any decomposition of the ligands, and each gas is the one written molecule, though some would condense or form larger ones."], "values": [{"quantity": "energy to take up the last ligand from its acid", "definition": "[the surface with 2 hfac on its Y atom and 2 F fewer] + Hhfac → [the surface with 3 hfac on its Y atom and 3 F fewer] + HF", "eV": {"r²SCAN+rVV10": 0.73, "HSE06-D3(BJ)": 1.07, "rev-vdW-DF2": 1.06, "RPBE": 2.81, "ωB97M-V": 0.75}, "agreement": "The 4 methods with dispersion agree on the sign, and span 0.34 eV, or 47% of r²SCAN+rVV10's value. RPBE, without dispersion, has the same sign as r²SCAN+rVV10."}, {"quantity": "energy for the atom to leave with its ligands", "definition": "[the surface with 3 hfac on its Y atom and 3 F fewer] → [the surface without its Y atom and 3 F] + Y(hfac)₃", "eV": {"r²SCAN+rVV10": 6.16, "HSE06-D3(BJ)": 5.48, "rev-vdW-DF2": 4.79, "RPBE": -0.36, "ωB97M-V": 6.32}, "agreement": "The 4 methods with dispersion agree on the sign, and span 1.53 eV, or 25% of r²SCAN+rVV10's value. RPBE, without dispersion, has the opposite sign to r²SCAN+rVV10."}, {"quantity": "energy for the atom to leave as its plain halide", "definition": "[the starting surface] → [the surface without its Y atom and 3 F] + YF₃", "eV": {"r²SCAN+rVV10": 8.57, "HSE06-D3(BJ)": 8.31, "rev-vdW-DF2": 7.67, "RPBE": 5.84, "ωB97M-V": 8.84}, "agreement": "The 4 methods with dispersion agree on the sign, and span 1.17 eV, or 14% of r²SCAN+rVV10's value. RPBE, without dispersion, has the same sign as r²SCAN+rVV10."}, {"quantity": "energy of the whole removal from this site", "definition": "[the starting surface] + 3 Hhfac → [the surface without its Y atom and 3 F] + Y(hfac)₃ + 3 HF", "eV": {"r²SCAN+rVV10": 6.73, "HSE06-D3(BJ)": 6.44, "rev-vdW-DF2": 6.11, "RPBE": 4.82, "ωB97M-V": 6.84}, "agreement": "The 4 methods with dispersion agree on the sign, and span 0.73 eV, or 11% of r²SCAN+rVV10's value. RPBE, without dispersion, has the same sign as r²SCAN+rVV10."}], "notes": ["In the search for the surface with 2 hfac on its Y atom and 2 F fewer, the learned potential met a form 0.97 eV below its own lowest, in which a ligand was no longer bonded to the reacting atom, and which DFT didn't calculate. That form was passed over, so the state may be metastable.", "With 2 hfac, a ligand is mainly bonded to a neighbouring Y atom.", "In the search for the surface with 3 hfac on its Y atom and 3 F fewer, the learned potential met a form 1.60 eV below its own lowest, in which a ligand was no longer bonded to the reacting atom, and which DFT didn't calculate. That form was passed over, so the state may be metastable."], "states": {"about": "All of these are r²SCAN+rVV10's, unless a key names another method. An atom's number is its place in the cell, and a bonded neighbour is any atom within about 1.3 times the sum of the covalent radii. A slab's gap and edges are those of the whole thin slab at its k-points, surface states and underside included, so they aren't the material's own. Where a molecule has no bound empty level, its LUMO is a state of its box. The dipole is the whole cell's, and is positive where its positive end is on top. Numbers differ from state to state. Positions are those of the reacting atom, its ligands and their bonded neighbours, or of the atoms around a vacancy, with the vacuum along +z.", "each": [{"state": "the starting surface", "formula": "Y₄₈O₆₆F₁₂", "bonded_neighbours_Å": {"Y102": "O86 2.19, O85 2.19, O84 2.19, F121 2.33, F123 2.33, F122 2.33"}, "bonds_that_tie_it_to_the_surface_Å": {"Y102": [2.19, 2.19, 2.19, 2.33, 2.33, 2.33]}, "bader_charges_e": {"Y102": 2.26}, "gap_eV": {"r²SCAN+rVV10": 4.25, "HSE06-D3(BJ)": 5.17}, "band_edges_from_the_vacuum_eV": {"r²SCAN+rVV10": {"highest_filled": -6.06, "lowest_empty": -1.8}, "HSE06-D3(BJ)": {"highest_filled": -6.75, "lowest_empty": -1.59}}, "dipole_e_Å": 0.07, "positions_Å": "O84 9.13 14.06 12.33; O85 7.61 10.98 12.33; O86 5.71 13.84 12.33; Y102 7.48 12.96 13.26; F121 7.43 14.99 14.40; F122 9.27 11.99 14.40; F123 5.75 11.90 14.40"}, {"state": "the surface with 2 hfac on its Y atom and 2 F fewer", "formula": "Y₄₈C₁₀H₂O₇₀F₂₂", "other_starts_relaxed_by_dft_lie_higher_by_eV": [0.0, 0.0, 0.21, 0.21, 0.21, 0.32], "bonded_neighbours_Å": {"Y102": "O84 2.18, O85 2.18, O86 2.22, O151 2.57, F122 2.30, F121 2.36"}, "bonds_that_tie_it_to_the_surface_Å": {"Y102": [2.18, 2.18, 2.22, 2.3, 2.36]}, "ligands'_bonds_to_metal_atoms_Å": ["hfac: O125–Y102 2.98, O125–Y111 2.36, O137–Y111 2.44", "hfac: O139–Y97 2.83, O139–Y111 2.52, F142–Y97 2.65, F150–Y109 2.66, O151–Y101 2.45, O151–Y102 2.57"], "rise_from_its_starting_place_Å": 0.14, "bader_charges_e": {"Y102": 2.25, "O125": -1.25, "O137": -1.25, "O139": -1.25, "O151": -1.28, "sum over the ligands": -1.81}, "gap_eV": {"r²SCAN+rVV10": 2.19, "HSE06-D3(BJ)": 3.24}, "dipole_e_Å": 0.03}, {"state": "the surface with 3 hfac on its Y atom and 3 F fewer", "formula": "Y₄₈C₁₅H₃O₇₂F₂₇", "other_starts_relaxed_by_dft_lie_higher_by_eV": [0.0, 0.0, 0.03], "bonded_neighbours_Å": {"Y102": "O84 2.13, O85 2.17, O86 2.17, O164 2.51, O124 2.56, O138 2.60"}, "bonds_that_tie_it_to_the_surface_Å": {"Y102": [2.13, 2.17, 2.17]}, "ligands'_bonds_to_metal_atoms_Å": ["hfac: O124–Y101 2.46, O124–Y102 2.56, F135–Y97 2.68, O136–Y97 2.55, O136–Y111 2.74", "hfac: O138–Y102 2.60, O138–Y110 2.76, F148–Y98 2.63, O150–Y99 2.60, O150–Y109 2.42", "hfac: O152–Y100 2.67, O152–Y110 2.46, F156–Y96 2.59, F162–Y111 2.63, O164–Y100 2.76, O164–Y102 2.51"], "rise_from_its_starting_place_Å": 0.23, "bader_charges_e": {"Y102": 2.19, "O124": -1.3, "O136": -1.22, "O138": -1.26, "O150": -1.28, "O152": -1.27, "O164": -1.27, "sum over the ligands": -2.75}, "gap_eV": {"r²SCAN+rVV10": 2.07, "HSE06-D3(BJ)": 3.12}, "band_edges_from_the_vacuum_eV": {"r²SCAN+rVV10": {"highest_filled": -5.96, "lowest_empty": -3.89}, "HSE06-D3(BJ)": {"highest_filled": -6.65, "lowest_empty": -3.54}}, "dipole_e_Å": 0.18, "positions_Å": "O84 9.07 14.02 12.46; O85 7.62 11.07 12.46; O86 5.77 13.78 12.48; Y96 13.04 10.07 13.12; Y97 7.18 19.24 13.12; Y98 2.18 9.53 13.10; Y99 5.63 9.83 13.18; Y100 11.12 12.93 13.21; Y101 5.68 16.14 13.15; Y102 7.52 12.98 13.48; Y109 3.72 13.15 13.57; Y110 9.23 9.64 13.65; Y111 9.52 16.18 13.70; O124 6.87 14.97 14.96; C125 6.39 15.35 16.09; C126 5.77 14.24 16.93; F127 4.57 13.87 16.44; F128 6.55 13.15 16.90; F129 5.59 14.58 18.21; C130 6.31 16.63 16.60; C131 6.89 17.75 15.97; C132 6.44 19.13 16.50; F133 7.03 19.40 17.67; F134 5.12 19.24 16.66; F135 6.83 20.11 15.62; O136 7.77 17.75 15.11; H137 5.73 16.78 17.50; O138 7.57 11.12 15.29; C139 7.14 10.44 16.25; C140 8.23 9.79 17.12; F141 8.92 10.75 17.76; F142 9.10 9.11 16.35; F143 7.76 8.94 18.04; C144 5.82 10.22 16.66; C145 4.75 10.78 16.00; C146 3.35 10.52 16.60; F147 3.35 9.54 17.49; F148 2.44 10.17 15.64; F149 2.89 11.62 17.19; O150 4.82 11.52 14.98; H151 5.65 9.57 17.50; O152 10.63 11.08 15.07; C153 11.26 11.52 16.06; C154 12.32 10.59 16.67; F155 11.75 9.66 17.44; F156 13.02 9.92 15.71; F157 13.22 11.25 17.40; C158 11.04 12.75 16.67; C159 10.02 13.58 16.22; C160 9.74 14.83 17.08; F161 10.79 15.22 17.80; F162 9.37 15.87 16.30; F163 8.73 14.59 17.92; O164 9.28 13.44 15.21; H165 11.64 13.05 17.51"}, {"state": "Hhfac", "formula": "C₅H₂O₂F₆", "bonded_neighbours_Å": {"H1": "O14 1.01"}, "bader_charges_e": {"H1": 0.65, "O14": -1.16}}, {"state": "HF", "formula": "HF", "bonded_neighbours_Å": {"H1": "F2 0.92"}, "bader_charges_e": {"H1": 0.72, "F2": -0.72}}, {"state": "the surface without its Y atom and 3 F", "formula": "Y₄₇O₆₆F₉", "other_starts_relaxed_by_dft_lie_higher_by_eV": [0.17, 0.38, 0.61], "bonded_neighbours_Å": {"O85": "Y109 2.07, Y61 2.15, Y99 2.30", "O84": "Y110 2.07, Y59 2.15, Y100 2.30", "O86": "Y108 2.07, Y60 2.15, Y101 2.31", "F121": "Y109 2.23, Y100 2.24", "F122": "Y108 2.23, Y99 2.24", "F120": "Y110 2.23, Y101 2.24", "Y110": "O84 2.07, O117 2.23, O88 2.24, O92 2.28, F120 2.23", "Y108": "O86 2.07, O119 2.23, O89 2.23, O90 2.28, F122 2.23"}, "gap_eV": {"r²SCAN+rVV10": 3.64, "HSE06-D3(BJ)": 4.48}, "dipole_e_Å": 0.29, "positions_Å": "O84 9.35 14.15 12.23; O85 7.58 10.74 12.23; O86 5.52 13.98 12.23; Y108 4.05 13.18 13.46; Y110 9.39 15.81 13.46; F120 7.50 15.48 14.60; F121 9.66 11.68 14.60; F122 5.29 11.71 14.60"}, {"state": "Y(hfac)₃", "formula": "YC₁₅H₃O₆F₁₈", "bonded_neighbours_Å": {"Y1": "O28 2.25, O42 2.25, O30 2.25, O2 2.25, O14 2.25, O16 2.25"}, "bader_charges_e": {"Y1": 2.35, "O2": -1.24, "O14": -1.24, "O16": -1.24, "O28": -1.24, "O30": -1.24, "O42": -1.24}, "homo_lumo_gap_eV": {"r²SCAN+rVV10": 3.3, "HSE06-D3(BJ)": 4.12}, "positions_Å": "Y1 10.04 10.18 11.54; O2 8.69 10.52 9.77; C3 8.68 10.13 8.57; C4 7.49 10.67 7.76; F5 7.51 10.25 6.49; F6 7.51 12.00 7.75; F7 6.34 10.27 8.31; C8 9.61 9.29 7.96; C9 10.69 8.77 8.67; C10 11.69 7.85 7.95; F11 12.91 8.38 8.01; F12 11.38 7.66 6.66; F13 11.72 6.66 8.55; O14 10.96 8.98 9.88; H15 9.48 9.03 6.92; O16 8.57 11.07 13.00; C17 7.75 10.60 13.82; C18 6.98 11.67 14.61; F19 7.84 12.45 15.27; F20 6.28 12.44 13.77; F21 6.12 11.14 15.50; C22 7.48 9.25 14.06; C23 8.15 8.25 13.36; C24 7.82 6.78 13.66; F25 8.91 6.14 14.09; F26 7.40 6.18 12.54; F27 6.87 6.64 14.58; O28 9.04 8.41 12.49; H29 6.74 8.98 14.80; O30 11.85 10.02 12.85; C31 12.83 10.77 13.11; C32 13.83 10.17 14.12; F33 13.20 9.90 15.27; F34 14.85 10.98 14.38; F35 14.32 9.02 13.64; C36 13.08 12.04 12.60; C37 12.20 12.62 11.69; C38 12.51 14.02 11.13; F39 13.64 14.53 11.63; F40 11.51 14.86 11.42; F41 12.63 13.96 9.80; O42 11.13 12.13 11.24; H43 13.96 12.58 12.90"}, {"state": "YF₃", "formula": "YF₃", "bonded_neighbours_Å": {"Y1": "F2 1.99, F4 1.99, F3 1.99"}, "bader_charges_e": {"Y1": 2.32, "F4": -0.77}}]}, "run_times": ["r²SCAN+rVV10 relaxation in our DFT code, with the learned potential PET-MAD choosing the steps, 18 runs (122 to 165 atoms): 54 to 368 s each on 16 vCPUs (AMD EPYC, AMD EPYC 9755, Intel Xeon, Intel Xeon 6975P-C).", "r²SCAN+rVV10 single point in our DFT code, with a search for lower electronic states, 18 runs (122 to 165 atoms): 121 to 1,609 s each on 16 vCPUs (AMD EPYC, AMD EPYC 9755, AMD EPYC 9R45, Intel Xeon).", "search for low forms with the learned potential PET-MAD and D3(BJ), 9 runs (122 to 165 atoms): 1,302 to 6,560 s each on 16 vCPUs (AMD EPYC, Intel Xeon).", "search for low forms with the learned potential PET-MAD and D3(BJ) (126 atoms): 2,419 s on 32 vCPUs (AMD EPYC).", "rev-vdW-DF2 single point in our DFT code, with a search for lower electronic states, 4 runs (122 to 165 atoms): 57 to 390 s each on 16 vCPUs (AMD EPYC, AMD EPYC 9755, Intel Xeon).", "RPBE single point in our DFT code, with a search for lower electronic states, 4 runs (122 to 165 atoms): 88 to 149 s each on 16 vCPUs (AMD EPYC, AMD EPYC 9755, Intel Xeon).", "HSE06-D3(BJ) single point in our DFT code, with a search for lower electronic states (126 atoms): 28 s on one H200.", "ωB97M-V single point in our DFT code, with a search for lower electronic states (126 atoms): 46 s on one H200.", "HSE06-D3(BJ) single point in our DFT code, with a search for lower electronic states, 2 runs (152 to 165 atoms): 686 to 1,328 s each on 16 vCPUs (AMD EPYC).", "a run of our DFT code that needed more memory, 2 runs (152 to 165 atoms): 909 to 1,561 s each on 16 vCPUs (AMD EPYC, AMD EPYC 9755).", "ωB97M-V single point in our DFT code, with a search for lower electronic states, 2 runs (152 to 165 atoms): 2,841 to 4,542 s each on 32 vCPUs (AMD EPYC 9755).", "search for a molecule's low forms with the learned potential OrbMol-v2, 4 runs (2 to 43 atoms): 13 to 471 s each on 8 vCPUs (AMD EPYC, Intel Xeon).", "r²SCAN+rVV10 relaxation of a molecule in our DFT code, with the learned potential OrbMol-v2 choosing the steps, 4 runs (2 to 43 atoms): 12 to 99 s each on 16 vCPUs (AMD EPYC, Intel Xeon).", "r²SCAN+rVV10 single point of a molecule in our DFT code, with a search for lower electronic states, 2 runs (15 to 43 atoms): 29 to 141 s each on 16 vCPUs (AMD EPYC).", "rev-vdW-DF2 single point of a molecule in our DFT code, with a search for lower electronic states, 2 runs (15 to 43 atoms): 20 to 117 s each on 16 vCPUs (AMD EPYC, Intel Xeon).", "RPBE single point of a molecule in our DFT code, with a search for lower electronic states, 2 runs (15 to 43 atoms): 13 to 71 s each on 16 vCPUs (AMD EPYC, Intel Xeon).", "HSE06-D3(BJ) single point of a molecule in our DFT code, with a search for lower electronic states, 2 runs (15 to 43 atoms): 13 to 19 s each on one H200.", "ωB97M-V single point of a molecule in our DFT code, with a search for lower electronic states, 2 runs (15 to 43 atoms): 22 to 40 s each on one H200.", "r²SCAN+rVV10 single point of a molecule in our DFT code, with a search for lower electronic states, 2 runs (2 to 4 atoms): 32 to 41 s each on 8 vCPUs (AMD EPYC).", "rev-vdW-DF2 single point of a molecule in our DFT code, with a search for lower electronic states, 2 runs (2 to 4 atoms): 18 to 20 s each on 8 vCPUs (AMD EPYC).", "RPBE single point of a molecule in our DFT code, with a search for lower electronic states, 2 runs (2 to 4 atoms): 9 to 12 s each on 8 vCPUs (AMD EPYC).", "HSE06-D3(BJ) single point of a molecule in our DFT code, with a search for lower electronic states, 2 runs (2 to 4 atoms): 19 to 25 s each on 8 vCPUs (AMD EPYC).", "ωB97M-V single point of a molecule in our DFT code, with a search for lower electronic states, 2 runs (2 to 4 atoms): 66 to 103 s each on 8 vCPUs (AMD EPYC).", "HSE06-D3(BJ) single point in our DFT code, with a search for lower electronic states (122 atoms): 22 s on one H100.", "ωB97M-V single point in our DFT code, with a search for lower electronic states (122 atoms): 58 s on one H100."]}